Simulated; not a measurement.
{"step": "SiI3CH2CHCH2* → SiI2CH2CHCH2* + I*", "face": "NiSi₂(111)", "about": "Part of a network of reactions for the thermal atomic layer deposition of NiSi2 on itself. The slab was cut from the crystal at rev-vdW-DF2's lattice (a = 5.437 Å), and is 10.9 Å thick, with its lowest 50% of atoms held and Si outermost. In rev-vdW-DF2 it had the lowest surface energy of 18 endings of 9 low-index faces that aren't polar, each in its smallest cell, at chemical potentials midway between those of the film's equilibria with its two neighbouring solids. In rev-vdW-DF2's tests of this slab with Cl, CO and an adatom, a finer k-mesh than the energies' moved an energy of adsorption by up to 0.02 eV (2.5%), a wider cell (where the site was the same) by 0.009 eV (1.1%), and more held layers by 0.01 eV (1.2%), where the percentages are of those energies' mean size.", "method": "Plane-wave PAW DFT in our DFT code. rev-vdW-DF2 made the structures and vibrations, from starts that learned potentials proposed, and r²SCAN+rVV10, optB88-vdW and RPBE are single points on those structures. optB88-vdW is close kin to rev-vdW-DF2, so their agreement shows little, and RPBE has no dispersion, so it binds large fragments too weakly. A star marks what is adsorbed. Each fragment is alone in its cell on a clean face, where a film that grows is crowded and rough. Energies are electronic, with no zero-point energy unless they say so. The slab is Ni36Si72, with its lowest 54 atoms held, in a cell of 1.15 nm² by 30 Å, with a dipole correction. Its k-mesh is 2×2 shifted for structures and 3×3 shifted for energies, which are extrapolated from a Gaussian smearing of 0.2 eV. Each energy had a search for lower electronic states. rev-vdW-DF2's also tested for a magnet, and the other methods have spin only where it found one. Wavenumbers are with the slab held still, so by the reduced mass the stretch of a bond to one of its atoms is too low, by up to about half where that atom is much the lighter. Reactants and products are each at their lowest found, and apart, from runs that aren't among those timed here. For a metal complex that any cycle doses, a whole silane, H2, O2, O3 and N2O, that is only among the forms in which it lands from the gas. Free molecules and solids were relaxed in rev-vdW-DF2 too, in cells and meshes of their own, and each method has one cutoff for them and the slab. Atoms count as bonded within 1.22 times the sum of their covalent radii plus 0.1 Å, and hollows of different stacking aren't told apart.", "search": "The learned potential PET-MAD began 18 scans and 40 guesses with the bonds half made, and refined the lowest, which it also tried at 24 other places. Another learned potential climbed from 32 copies of the lowest tops. DFT tried 4 of the lowest paths, and a lower one may exist. Moves between sites and conformers are taken to be faster than the step. One calculator jumped between all these structures, which is the likely cause of any warning on its trajectory's energy.", "known_errors": ["Against 15 barriers of small molecules on Ru, Rh, Ir and NiAl, derived from measurements (three are those of functionals that match molecular beams, one of them RPBE), the mean absolute error was 0.41 eV (46% of the mean size) in rev-vdW-DF2, 0.50 (55%) in r²SCAN+rVV10, 0.35 (39%) in optB88-vdW and 0.16 (18%) in RPBE. On average rev-vdW-DF2 put the 7 from the gas 0.56 eV (77%) too low, the 5 splittings on the surface 0.29 eV (31%) too low and the 3 recombinations 0.28 eV (22%) too high. In rev-vdW-DF2, 29 differences between them of over 0.2 eV (0.87 on average) were 58% off, and 86% had the right sign. So rev-vdW-DF2 missed our pass mark (0.2 eV and 25%, with differences under 50% off and 85% right in sign). RPBE met it. Trends between faces are barely tested. No measured case had a halogen, a precursor or a large ligand, or was on Mo or a silicide.", "A random 162 steps were searched again on PET-MAD alone, about three times as hard and from another seed. In rev-vdW-DF2 its top was over 0.1 eV lower (about 14% of a typical barrier) in 24, and that much higher in 11. Only 10 of the lower ones were converged saddles that lead to the products, and those were at most 0.5 eV lower.", "As a test of the program alone, VASP made r²SCAN+rVV10 single points on the same structures for 1099 steps of smaller fragments without spin. Its barriers differed from our DFT code's by a mean 0.004 eV (0.6% of their mean size), and by at most 0.03."], "outcome": "The top is a saddle that was converged on DFT's forces, with a negative curvature along its mode. DFT relaxations from its two sides gave the structures before and after it. Those could stop at 0.05 eV/Å, so either may be a shelf and no true minimum.", "top_above_the_reactants_eV": {"rev-vdW-DF2": 0.58, "r²SCAN+rVV10": 0.61, "optB88-vdW": 0.57, "RPBE": 0.72, "range": "0.15 eV, 24% of their mean size (0.04 eV without RPBE)"}, "top_above_the_free_molecule_eV": {"rev-vdW-DF2": -0.73, "r²SCAN+rVV10": -0.83, "optB88-vdW": -0.85, "RPBE": 0.83, "range": "1.68 eV, 207% of their mean size (0.12 eV without RPBE)", "signs": "differ, but only by RPBE's"}, "reaction_energy_eV": {"rev-vdW-DF2": -1.18, "r²SCAN+rVV10": -1.31, "optB88-vdW": -1.19, "RPBE": -0.99, "range": "0.32 eV, 27% of their mean size (0.13 eV without RPBE)", "signs": "agree"}, "rates": {"about": "By transition-state theory, at kT/h over the highest in free energy of the top and the two sides, with no tunnelling, diffusion or count of equivalent paths. Where two fragments meet, a constant is per site, and is to be multiplied by both coverages. The adsorbate's atoms vibrate harmonically on a rigid slab, with imaginary modes and those under 50 cm⁻¹ raised to that, which understates the entropy of what is loosely bound.", "°C": [200, 300, 400], "forward": {"rev-vdW-DF2_zero_point_change_to_the_top_eV": -0.03, "rev-vdW-DF2_prefactor_over_the_top_at_300_°C_per_s": "5.8e+12", "log10_rate_constant_per_s": {"rev-vdW-DF2": [6.9, 8.0, 8.7], "r²SCAN+rVV10": [6.6, 7.7, 8.5], "optB88-vdW": [7.0, 8.1, 8.8], "RPBE": [5.4, 6.7, 7.6], "range": [1.6, 1.4, 1.2], "range_without_RPBE": [0.4, 0.4, 0.3]}}, "backward": {"rev-vdW-DF2_zero_point_change_to_the_top_eV": -0.03, "rev-vdW-DF2_prefactor_over_the_top_at_300_°C_per_s": "9.3e+12", "log10_rate_constant_per_s": {"rev-vdW-DF2": [-5.5, -2.2, 0.1], "r²SCAN+rVV10": [-7.1, -3.6, -1.1], "optB88-vdW": [-5.4, -2.2, 0.1], "RPBE": [-4.9, -1.7, 0.5], "range": [2.2, 1.9, 1.6], "range_without_RPBE": [1.7, 1.4, 1.2]}}, "from_the_gas": {"about": "Of an ideal gas that is trapped at every collision, and then either leaves or takes this step, on 15 sites a nm².", "collisions_per_site_and_s_at_10_Pa": [3800.0, 3500.0, 3200.0], "log10_chance_per_collision": {"rev-vdW-DF2": [-0.2, -1.0, -1.8], "r²SCAN+rVV10": [0.0, -0.3, -1.1], "optB88-vdW": [0.0, -0.3, -1.0], "RPBE": [-16.4, -14.7, -13.5], "range": [16.4, 14.4, 12.5], "range_without_RPBE": [0.2, 0.7, 0.8]}}}, "in_rev-vdW-DF2": {"apart": {"SiI3CH2CHCH2*": "C to 1 Si (×2)", "SiI2CH2CHCH2*": "C to 1 Si (×2); Si to 1 Si", "I*": "I to 1 Si"}, "along_the_path": {"before": {"eV_against_the_top_on_the_structures_mesh": -0.62, "parting_Si9–I12_Å": 2.48, "bonded": "C to 1 Si (×2)"}, "top": {"eV_against_the_top_on_the_structures_mesh": 0.0, "parting_Si9–I12_Å": 2.97, "bonded": "C to 1 Si (×2); I to 1 Si"}, "after": {"eV_against_the_top_on_the_structures_mesh": -0.78, "parting_Si9–I12_Å": 4.15, "bonded": "C to 1 Si (×2); Si to 1 Si; I to 1 Si (×2)"}}, "at_the_top": {"bonds_to_the_slab_Å": {"C1–Si(s)": [1.94], "C4–Si(s)": [1.99], "I12–Si(s)": [2.61]}, "own_bonds_Å": {"C1–C4": 1.57, "C4–C6": 1.53, "C6–Si9": 1.92, "Si9–I10": 2.59, "Si9–I11": 2.51, "Si9–I12": 2.97}, "bader_charge_e": -1.44, "bader_charges_e": {"C1": -0.62, "C4": -0.53, "C6": -0.64, "Si9": 1.37, "I10": -0.36, "I11": -0.44, "I12": -0.33}, "work_function_eV": {"clean": 4.74, "with_it": 4.92}, "moment_of_the_cell_μB": 0.74, "largest_move_of_a_slab_atom_Å": 0.26, "wavenumbers_cm-1": "42i 18 24 29 37 44 56 71 97 123 152 178 234 291 326 377 421 541 650 679 728 871 991 1019 1049 1098 1147 1200 1255 1364 1376 2899 2902 2921 2951 2957", "structure_Å": "C1 0.00 0.00 1.80; H2 -0.21 1.03 2.13; H3 -0.49 -0.67 2.52; C4 1.55 -0.25 1.85; H5 1.72 -1.31 2.11; C6 2.16 0.62 2.94; H7 1.95 1.69 2.75; H8 1.72 0.38 3.93; Si9 4.06 0.52 3.19; I10 4.73 -1.96 2.91; I11 4.45 0.91 5.64; I12 4.90 3.32 2.64; Si(s) -0.91 -0.12 0.08; Si(s) 2.54 -0.11 0.12; Si(s) 4.68 3.20 0.04"}}, "notes": ["SiI3CH2CHCH2* is taken as it lands from the gas, with no full bond from its Si to the slab. A form with one may be much lower, and may be the one in which it lands on another face.", "In RPBE the reactant lies above the free molecule at this structure, so that method's rates here mean little."], "run_times": ["a search for a fragment's poses with the learned potential PET-MAD (120 atoms): 1,182 s on 16 vCPUs (Intel Xeon).", "a search for a step's saddles with the learned potential PET-MAD (120 atoms): 3,777 s on 16 vCPUs (AMD EPYC).", "rev-vdW-DF2 search for a saddle and its ends in our DFT code, with the learned potential PET-MAD choosing the steps, 2 runs (120 atoms): 1,059 to 1,297 s each on 16 vCPUs (AMD EPYC).", "rev-vdW-DF2 relaxation of a slab in our DFT code (108 atoms): 33 s on 16 vCPUs (AMD EPYC).", "rev-vdW-DF2 single point on a slab in our DFT code, with a search for lower electronic states, 3 runs (108 to 120 atoms): 26 to 2,261 s each on 16 vCPUs (AMD EPYC, Intel Xeon).", "r²SCAN+rVV10 single point on a slab in our DFT code, with a search for lower electronic states (108 atoms): 154 s on 16 vCPUs (AMD EPYC).", "optB88-vdW single point on a slab in our DFT code, with a search for lower electronic states (108 atoms): 47 s on 16 vCPUs (AMD EPYC).", "RPBE single point on a slab in our DFT code, with a search for lower electronic states (108 atoms): 34 s on 16 vCPUs (AMD EPYC).", "searches for saddles and their ends with a learned potential, and not DFT (120 atoms): 19 s on one shared H100.", "r²SCAN+rVV10 single point on a slab in our DFT code, with a search for lower electronic states (120 atoms): 562 s on 32 vCPUs (Intel Xeon).", "optB88-vdW single point on a slab in our DFT code, with a search for lower electronic states (120 atoms): 729 s on 32 vCPUs (Intel Xeon).", "RPBE single point on a slab in our DFT code, with a search for lower electronic states (120 atoms): 340 s on 32 vCPUs (Intel Xeon).", "rev-vdW-DF2 force constants of an adsorbate by finite differences in our DFT code, 2 runs (120 atoms): 867 to 2,095 s each on 16 vCPUs (AMD EPYC, Intel Xeon)."]}